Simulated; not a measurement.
{"formula": "Ba3Ho2P4S16", "space_group": "Pbcn", "property": "an insulator's band gap by Slater's half-occupation idea, a semilocal stand-in for GW", "method": {"name": "the DFT-1/2 method, starting from the crystal as relaxed in r²SCAN", "program": "VASP 6.6.1; Quantum ESPRESSO 7.5 for the free atoms' tabulated potentials", "run_in": "PBEsol-1/2", "in_general": "Ferreira, Marques and Teles's method (2008) adds to PBEsol the change in an atom's potential on losing half an electron, cut off to give the widest gap. It is self-consistent, without spin–orbit coupling. Against Tran and Blaha's measured gaps (2017), ours average 0.3 eV too wide for 32 semiconductors (at worst 1.0), and too narrow for five wide-gap oxides (0.5), seven wide-gap halides (1.0), and copper(I) oxide and halides (0.9). Quantum ESPRESSO's atomic code gives that change in the potential, and VASP the levels. Our own scripts trim the change, add it to the PAW data, choose the shells and radii, and find the band edges.", "caveats": ["Its base functional and its rule for d shells were kept here partly because the alternatives overshot measured gaps further, and this crystal may have been among those compared.", "Our PAW files hold the 4f electrons of Ho in the core, as those of a trivalent ion, so its 4f moments and levels are left out unless a method treats that shell by name."]}, "structure": {"cell": {"a": 19.261, "b": 10.336, "c": 12.676}, "sites": [["Ba", "4c", 0, 0.1171, 0.25], ["Ba", "8d", 0.227, 0.2104, 0.6085], ["Ho", "8d", 0.0732, 0.3721, 0.8874], ["P", "8d", 0.1023, 0.4952, 0.1399], ["P", "8d", 0.131, 0.0638, 0.9514], ["S", "8d", 0.0163, 0.388, 0.0988], ["S", "8d", 0.0321, 0.1209, 0.915], ["S", "8d", 0.0683, 0.3207, 0.6701], ["S", "8d", 0.1471, 0.0705, 0.1123], ["S", "8d", 0.15, 0.1142, 0.3939], ["S", "8d", 0.1515, 0.434, 0.2697], ["S", "8d", 0.1669, 0.4951, 0.514], ["S", "8d", 0.1912, 0.2097, 0.8857]], "relaxed_in": "r²SCAN", "starting_structure": "a measured one from the Crystallography Open Database"}, "values": {"band_gap_in_PBEsol-1/2_in_eV": 2.99, "excess_of_the_least_direct_gap_over_the_band_gap_in_PBEsol-1/2_in_eV": 0}, "notes_on_the_results": {"notes": ["Band gap in PBEsol-1/2, by VASP, on the structure that r²SCAN gave: 2.99 eV, direct, at a point near k = (0, 0, 0.17). Here k is in the reciprocal axes of the conventional cell.", "In plain PBEsol, the valence top's projection on the atoms' orbitals is 95% S p. Half an electron was taken from S 3p.", "The radius was scanned on a coarser k-mesh, where plain PBEsol gives a gap of 2.33 eV. With S 3p's potential cut off at 1.57, 1.83 and 2.14 Å, the gap is 2.95, 2.97 and 2.78 eV, so 1.72 Å was taken, at the peak of a curve through those.", "With the correction, the projection is 98% S p at the valence top, and 37% S p, 31% P s, 13% Ho d and 10% S d at the conduction bottom.", "Band gap in r²SCAN itself, by our DFT code in the ground state: 2.74 eV, indirect, from Γ to a point near k = (0.02, 0.27, 0.26)."]}, "run_times": {"this_calculation": ["VASP, PBEsol-1/2 ground state and band-edge search, with the coarser runs that choose the correction (100 atoms, 4 k-points): 5.4 h on 60 vCPUs (AMD EPYC)."]}}